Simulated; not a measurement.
{"formula": "BaCrP2O7", "space_group": "P-1", "property": "electronic permittivity and Born charges", "method": {"name": "HSE06 perturbation theory, with the ions held, on the structure from r²SCAN+U (U = 1 eV on Cr), in its magnetic order", "program": "dft", "known_error": "In our tests of HSE06 on 15 magnetic insulators, beside four in which it gave no value or didn't finish, the electronic permittivity was typically 6% from the measured one, and no crystal's mean error was much over 10%, except in two compounds of Eu, whose values were 20 and 51% too high."}, "notes": ["The indices and the reflectance, at normal incidence, hold well below the gap and above the vibrations, and the polarisability is by Clausius and Mossotti's relation. A single permittivity is a mean over directions, and the single index and the reflectance follow from the mean electronic permittivity. The principal indices are listed lowest first, and the birefringence is their spread.", "Tensors have x along a and y in the plane of a and b, and a Born tensor is that of the atom at its site's listed position, with a row for each direction of the field. An element's sites are numbered in the structure's order.", "The structure's stability wasn't tested in HSE06.", "The remaining notes are on the crystal's structure and ground state.", "In our tests on oxides, the gap in r²SCAN with a U missed measured ones by 0.5 eV on average, and was about as often too wide as too narrow.", "r²SCAN+U can choose the wrong magnetic order, or give one to a crystal that really has none."], "structure": {"cell": {"a": 5.367, "b": 7.342, "c": 7.6, "alpha": 76.58, "beta": 90.27, "gamma": 86.12}, "sites": [["Ba", "2i", 0.2225, 0.229, 0.4274], ["Cr", "2i", 0.205, 0.3509, 0.8999], ["P", "2i", 0.2763, 0.8231, 0.9021], ["P", "2i", 0.2866, 0.7352, 0.2896], ["O", "2i", 0.0644, 0.6118, 0.3006], ["O", "2i", 0.0682, 0.6868, 0.907], ["O", "2i", 0.2346, -0.0002, 0.759], ["O", "2i", 0.2644, 0.8818, 0.0956], ["O", "2i", 0.2749, 0.8469, 0.4332], ["O", "2i", 0.4673, 0.2806, 0.1014], ["O", "2i", 0.4664, 0.3831, 0.7032]], "relaxed_in": "r²SCAN+U (U = 1 eV on Cr)", "starting_structure": "a measured one from the Crystallography Open Database"}, "values": {"electronic_permittivity": 2.83, "refractive_index": 1.68, "principal_refractive_indices": [1.656, 1.687, 1.701], "birefringence": 0.045, "reflectance_below_the_gap": 0.065, "electronic_polarisability_Å3_per_formula_unit": 13.1, "electronic_permittivity_tensor": [[2.89, -0.01, 0], [-0.01, 2.74, 0], [0, 0, 2.85]], "born_charges_e": [{"site": "Ba", "mean": 2.8, "tensor": [[2.56, -0.01, -0.01], [-0.04, 2.67, -0.13], [0, -0.03, 3.16]]}, {"site": "Cr", "mean": 2.19, "tensor": [[2.77, -0.09, 0.03], [-0.15, 1.74, 0.16], [0.01, 0.07, 2.07]]}, {"site": "P1", "mean": 3.52, "tensor": [[3.83, 0.08, -0.01], [0.16, 3.27, -0.42], [0.02, -0.12, 3.47]]}, {"site": "P2", "mean": 3.46, "tensor": [[3.8, 0.02, 0], [0.13, 3.03, 0.4], [-0.01, 0.08, 3.55]]}, {"site": "O1", "mean": -1.75, "tensor": [[-2.22, -0.43, -0.24], [-0.39, -1.6, -0.04], [-0.15, 0.05, -1.42]]}, {"site": "O2", "mean": -1.77, "tensor": [[-2.19, -0.55, 0.23], [-0.46, -1.74, 0.05], [0.12, -0.01, -1.4]]}, {"site": "O3", "mean": -1.66, "tensor": [[-1.23, 0.02, -0.06], [0.01, -1.8, 0.64], [-0.08, 0.64, -1.94]]}, {"site": "O4", "mean": -1.72, "tensor": [[-1.1, -0.01, 0.01], [-0.04, -1.21, -0.07], [0, 0, -2.84]]}, {"site": "O5", "mean": -1.7, "tensor": [[-1.59, 0.01, -0.01], [0, -1.81, -0.52], [0, -0.63, -1.7]]}, {"site": "O6", "mean": -1.71, "tensor": [[-2.37, 0.53, -0.19], [0.45, -1.23, 0.06], [-0.07, 0.01, -1.52]]}, {"site": "O7", "mean": -1.67, "tensor": [[-2.26, 0.43, 0.26], [0.32, -1.32, -0.13], [0.16, -0.06, -1.43]]}]}, "ground_state": {"method": "r²SCAN+U", "program": "dft", "energy_above_hull_meV_per_atom": 1, "magnetic_order": "antiferromagnetic"}, "run_times": {"this_property": ["HSE06 single point (44 atoms, 8 k-points, spin-polarised): 11 min on 16 vCPUs (AMD EPYC).", "HSE06 DFPT permittivity and Born charges with their ground state (44 atoms, 8 k-points, spin-polarised): 29 min on 32 vCPUs (AMD EPYC).", "Together these used 19 vCPU-hours."]}}